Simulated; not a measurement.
{"material": "CaBi₂ on AlGaN₂(10-10)", "family": "contacts to nitride semiconductors", "design": {"semiconductor": "AlGaN2", "face": "(10-10)", "contact": "CaBi2"}, "name": "CaBi₂ on AlGaN₂(10-10)", "semiconductor": "AlGaN2", "semiconductor_face": "(10-10)", "contact": "CaBi2", "contact_structure": "relaxed from COD 7226121", "contact_space_group": "Cmcm", "spin": "none, so any magnetic order is left out", "terminating_element": null, "segregated_element": null, "method": "Periodic cells of alternating semiconductor and contact, each with two interfaces and its own orientation of the contact, which takes the strain. The learned potential PET-MAD chose each cell's endings and arrangement. Our DFT code then relaxed all but the semiconductor's middle in r²SCAN (PAW, 480 eV). A barrier joins r²SCAN's Fermi level to the bulk's HSE06 band edges through the electrostatic potential in that middle, with spin–orbit coupling in the valence edge. It is the named face's, and the interface energy is the mean of that face's and the opposite one's. The interface energy is against the bulk semiconductor and the strained contact, whose strain energy is the learned potential's, at the chemical potentials given, which are in the middle of any range that is left free, and against the pure element for any added atoms. That with no reservoir has each cell at the potentials that favour it least, of those that the two crystals allow with the difference between the two mixed elements held as given. A relaxation has settled once its forces are under 0.12 eV/Å and the next step promises under 0.03 eV, or once they are under 0.35 eV/Å and two steps have gained under 0.03 eV.", "check_against_measurements": {"summary": "This method failed its comparison with measurements on such contacts. Against published electron barriers of 13 contacts on GaN and AlN, it was 1.16 eV off (root mean square), though studies of n-type and p-type layers differ by more than that among themselves. Within one study, the difference between two contacts was 1.00 eV off, which is worse than the 0.42 eV of predicting none. AlGaN₂, BN, most compounds and interface energies are unchecked. That comparison came before the search was made to favour stoichiometric faces, and a rerun of most of its cases was still worse than predicting none. The calculated gaps of GaN and AlN are 3.15 and 5.61 eV, against a measured 3.43 (Liu et al., MRS Proceedings) and 6.02 (Physical Review B 82, 075208, 2010). So these values are this method's, and aren't known to be a real contact's.", "properties": {}}, "notes": ["with one cell, the barrier is that of the arrangement found, and another search could give a different one", "this face is nonpolar, but the ordered crystal's two sides differ, so the barrier is one side's, and is rough, as the potential's slope in the semiconductor's middle is followed in a straight line to the face", "every interface is clean and at 0 K; the search lets the outer 3 to 4 Å of each crystal mix, which for a reactive metal can take up most or all of the contact, as that may be only 11 Å thick", "the search is short and can miss the lowest arrangement, and the barriers have no image lowering or band bending", "the k-mesh is shifted to leave out the zone's centre, so states at a band's very edge aren't sampled; a negative barrier means that the Fermi level lies in the band, and its size is rough", "VASP supplied the band edges' small steps from the k-mesh to the true extrema, and the spin–orbit shift", "the two mixed elements' chemical potentials differ as the energies of formation of AlN and GaN do, or as nearly as the contact allows", "in choosing the cells, any more or less N than a stoichiometric face has was priced at whichever end of the semiconductor's range of chemical potentials favours it least", "AlGaN₂ is an ordered crystal, which stands for the alloy with equal parts"], "electron_barrier_eV": 1.52, "hole_barrier_eV": 2.66, "hse06_band_gap_eV": 4.18, "interface_energy_J_per_m2": 0.5, "interface_energy_with_no_reservoir_J_per_m2": 1.08, "values_are": "means over the cells", "cells_without_a_result": 0, "barrier_standard_error_eV": 0.27, "barrier_standard_error_is": "from the 0.27 eV by which such a contact's cells usually scatter", "chemical_potentials_against_the_elements_eV": {"Al": -2.6, "Ga": -0.65, "N": -0.65, "Ca": -0.93, "Bi": -0.46}, "cells": [{"contact_face": "(010)", "contact_strains_percent": [4.2, -5.1], "area_angstrom2": 64.1, "formula": "Al36Bi14Ca12Ga36N72", "electron_barrier_eV": 1.52, "hole_barrier_eV": 2.66, "interface_energy_J_per_m2": 0.5, "rough_electron_barrier_at_the_opposite_face_eV": 1.07, "k_mesh": [4, 4, 1], "largest_force_eV_per_angstrom": 0.161, "relaxation_settled": true, "thickest_mixed_layer_angstrom": 0.0, "contact_atoms": 26, "contact_atoms_over_3.6_angstrom_from_the_semiconductors": 12, "structure_from_the_learned_potential": {"lattice_angstrom": [[-6.291, 0.0, 0.0], [-3.145, -10.195, 0.0], [3.178, 2.656, 37.264]], "species": ["Bi", "Bi", "Bi", "Bi", "Ca", "Ca", "Ca", "N", "N", "N", "N", "Al", "Al", "Al", "Al", "Ga", "N", "N", "N", "N", "Ga", "Ga", "Ga", "N", "Al", "Al", "Al", "Al", "N", "N", "N", "N", "N", "N", "N", "Ga", "Ga", "Ga", "Ga", "Al", "N", "Al", "N", "Al", "N", "Al", "N", "Ga", "N", "Ga", "N", "Ga", "N", "Ga", "N", "Al", "N", "Al", "N", "Al", "N", "Al", "N", "Ga", "N", "Ga", "N", "Ga", "N", "Ga", "N", "Al", "N", "Al", "N", "Al", "N", "Al", "N", "Ga", "N", "Ga", "N", "Ga", "N", "Ga", "N", "Al", "N", "Al", "N", "Al", "N", "Al", "N", "Ga", "N", "Ga", "N", "Ga", "N", "Ga", "N", "Al", "N", "Al", "N", "Al", "N", "Al", "N", "Ga", "N", "Ga", "N", "Ga", "N", "Ga", "N", "Al", "Al", "Al", "Al", "N", "N", "N", "N", "N", "N", "N", "N", "Ga", "Ga", "Ga", "Ga", "Al", "Al", "Al", "N", "N", "N", "Al", "N", "N", "N", "N", "N", "Ga", "Ga", "Ga", "Ga", "Ca", "Ca", "Ca", "Bi", "Bi", "Bi", "Bi", "Ca", "Ca", "Ca", "Bi", "Bi", "Bi", "Bi", "Bi", "Bi", "Ca", "Ca", "Ca"], "cartesian_positions_angstrom": [[-6.331, -9.892, -14.306], [-3.099, -9.876, -14.237], [-6.228, -4.621, -14.298], [-3.175, -4.636, -14.262], [-7.865, -7.255, -13.27], [-4.712, -7.307, -13.285], [-1.562, -2.19, -13.17], [-6.294, -7.007, -11.436], [-3.145, -7.012, -11.426], [-3.087, -1.918, -11.348], [-6.35, -1.917, -11.339], [-6.292, -0.08, -11.286], [-3.143, -5.132, -11.289], [-6.29, -5.134, -11.266], [-3.145, -0.088, -11.264], [-4.719, -2.538, -10.569], [-7.863, -9.613, -10.474], [-4.716, -4.525, -10.473], [-4.72, -9.598, -10.459], [-1.572, -4.531, -10.444], [-7.865, -7.656, -10.422], [-4.718, -7.646, -10.421], [-1.572, -2.548, -10.352], [-4.718, -1.91, -8.673], [-4.718, -0.024, -8.615], [-4.716, -5.08, -8.612], [-1.572, -0.002, -8.598], [-7.864, -5.099, -8.593], [-7.863, -6.99, -8.634], [-4.719, -6.979, -8.634], [-1.574, -1.886, -8.572], [-6.296, -9.614, -7.728], [-3.141, -9.614, -7.727], [-6.289, -4.519, -7.723], [-3.147, -4.52, -7.722], [-6.271, -2.549, -7.712], [-3.165, -2.549, -7.711], [-3.146, -7.652, -7.709], [-6.291, -7.652, -7.708], [-3.146, -5.087, -5.89], [-3.146, -6.982, -5.911], [-6.289, -5.087, -5.891], [-6.291, -6.982, -5.911], [-3.144, -10.19, -5.891], [-6.286, -1.886, -5.905], [-6.292, -10.19, -5.891], [-3.15, -1.886, -5.904], [-4.718, -7.645, -4.994], [-4.718, -9.611, -4.994], [-7.864, -7.645, -4.994], [-7.864, -9.611, -4.994], [-1.573, -2.548, -4.994], [-1.573, -4.514, -4.994], [-4.718, -2.548, -4.994], [-4.718, -4.514, -4.994], [-1.573, -5.086, -3.178], [-7.864, -6.978, -3.178], [-4.718, -5.086, -3.178], [-4.718, -6.978, -3.178], [-7.864, -10.184, -3.178], [-4.718, -1.881, -3.178], [-4.718, -10.184, -3.178], [-1.573, -1.881, -3.178], [-3.145, -7.645, -2.27], [-3.145, -9.611, -2.27], [-6.291, -7.645, -2.27], [-6.291, -9.611, -2.27], [-6.291, -2.548, -2.27], [-6.291, -4.514, -2.27], [-3.145, -2.548, -2.27], [-3.145, -4.514, -2.27], [-6.291, -5.086, -0.454], [-6.291, -6.978, -0.454], [-3.145, -5.086, -0.454], [-3.145, -6.978, -0.454], [-6.291, -10.184, -0.454], [-3.145, -1.881, -0.454], [-3.145, -10.184, -0.454], [-6.291, -1.881, -0.454], [-7.864, -7.645, 0.454], [-7.864, -9.611, 0.454], [-4.718, -7.645, 0.454], [-4.718, -9.611, 0.454], [-4.718, -2.548, 0.454], [-4.718, -4.514, 0.454], [-1.573, -2.548, 0.454], [-1.573, -4.514, 0.454], [-4.718, -5.086, 2.27], [-4.718, -6.978, 2.27], [-1.573, -5.086, 2.27], [-7.864, -6.978, 2.27], [-4.718, -10.184, 2.27], [-1.573, -1.881, 2.27], [-7.864, -10.184, 2.27], [-4.718, -1.881, 2.27], [-6.291, -7.645, 3.178], [-6.291, -9.611, 3.178], [-3.145, -7.645, 3.178], [-3.145, -9.611, 3.178], [-3.145, -2.548, 3.178], [-3.145, -4.514, 3.178], [-6.291, -2.548, 3.178], [-6.291, -4.514, 3.178], [-3.145, -5.086, 4.994], [-3.145, -6.978, 4.994], [-6.291, -5.086, 4.994], [-6.291, -6.978, 4.994], [-3.145, -10.184, 4.994], [-6.291, -1.881, 4.994], [-6.291, -10.184, 4.994], [-3.145, -1.881, 4.994], [-4.717, -7.641, 5.899], [-4.719, -9.606, 5.899], [-7.864, -7.641, 5.898], [-7.864, -9.605, 5.899], [-1.573, -2.546, 5.9], [-1.578, -4.508, 5.894], [-4.717, -2.546, 5.9], [-4.713, -4.509, 5.894], [-1.572, 0.014, 7.696], [-4.717, 0.015, 7.695], [-4.703, -5.081, 7.697], [-7.878, -5.08, 7.697], [-7.865, -6.979, 7.735], [-4.716, -6.98, 7.736], [-1.577, -1.879, 7.741], [-4.714, -1.878, 7.74], [-6.291, -4.504, 8.542], [-6.29, -9.608, 8.602], [-3.146, -9.595, 8.599], [-3.145, -4.526, 8.632], [-6.292, -7.649, 8.619], [-6.289, -2.55, 8.624], [-3.148, -2.573, 8.636], [-3.143, -7.626, 8.641], [-6.289, -5.074, 10.313], [-3.147, 0.013, 10.383], [-6.288, 0.024, 10.374], [-6.292, -6.981, 10.48], [-6.29, -1.856, 10.495], [-3.142, -6.979, 10.512], [-3.148, -5.067, 10.512], [-3.147, -1.874, 10.508], [-1.516, -4.508, 11.254], [-4.778, -4.509, 11.253], [-4.721, -9.612, 11.349], [-7.862, -9.616, 11.341], [-4.719, -2.614, 11.362], [-4.72, -7.653, 11.354], [-1.573, -2.624, 11.318], [-7.86, -7.649, 11.386], [-6.296, -9.838, 13.235], [-6.296, -4.763, 13.118], [-3.144, -9.899, 13.21], [-7.906, -7.229, 14.273], [-4.657, -7.204, 14.308], [-1.61, -2.271, 14.358], [-4.683, -2.259, 14.303], [-3.17, -4.713, 16.186], [-6.478, -1.278, 17.214], [-3.082, 2.081, 17.092], [-6.294, -4.699, 17.41], [-3.374, -1.145, 17.503], [0.1, 2.052, 17.628], [-1.249, -3.153, 19.814], [-4.692, 0.428, 19.855], [-4.724, -6.292, 19.578], [-4.434, -2.988, 20.128], [-1.535, 0.497, 21.132], [-7.829, -6.393, 20.21]]}, "structure_relaxed_in_r2scan": {"lattice_angstrom": [[-6.291, 0.0, 0.0], [-3.145, -10.195, 0.0], [2.956, 3.103, 37.267]], "species": ["Bi", "Bi", "Bi", "Bi", "Ca", "Ca", "Ca", "N", "N", "N", "N", "Al", "Al", "Al", "Al", "Ga", "N", "N", "N", "N", "Ga", "Ga", "Ga", "N", "Al", "Al", "Al", "Al", "N", "N", "N", "N", "N", "N", "N", "Ga", "Ga", "Ga", "Ga", "Al", "N", "Al", "N", "Al", "N", "Al", "N", "Ga", "N", "Ga", "N", "Ga", "N", "Ga", "N", "Al", "N", "Al", "N", "Al", "N", "Al", "N", "Ga", "N", "Ga", "N", "Ga", "N", "Ga", "N", "Al", "N", "Al", "N", "Al", "N", "Al", "N", "Ga", "N", "Ga", "N", "Ga", "N", "Ga", "N", "Al", "N", "Al", "N", "Al", "N", "Al", "N", "Ga", "N", "Ga", "N", "Ga", "N", "Ga", "N", "Al", "N", "Al", "N", "Al", "N", "Al", "N", "Ga", "N", "Ga", "N", "Ga", "N", "Ga", "N", "Al", "Al", "Al", "Al", "N", "N", "N", "N", "N", "N", "N", "N", "Ga", "Ga", "Ga", "Ga", "Al", "Al", "Al", "N", "N", "N", "Al", "N", "N", "N", "N", "N", "Ga", "Ga", "Ga", "Ga", "Ca", "Ca", "Ca", "Bi", "Bi", "Bi", "Bi", "Ca", "Ca", "Ca", "Bi", "Bi", "Bi", "Bi", "Bi", "Bi", "Ca", "Ca", "Ca"], "cartesian_positions_angstrom": [[-6.279, -9.824, -14.288], [-3.074, -9.864, -14.167], [-6.287, -4.562, -14.259], [-3.214, -4.515, -14.221], [-7.878, -7.192, -13.345], [-4.705, -7.223, -13.354], [-1.548, -2.133, -13.145], [-6.294, -6.984, -11.457], [-3.143, -6.985, -11.444], [-3.085, -1.896, -11.312], [-6.351, -1.905, -11.294], [-6.284, -0.068, -11.291], [-3.153, -5.102, -11.305], [-6.294, -5.101, -11.299], [-3.141, -0.066, -11.276], [-4.717, -2.528, -10.555], [-7.857, -9.6, -10.459], [-4.723, -4.513, -10.455], [-4.715, -9.586, -10.448], [-1.577, -4.525, -10.431], [-7.864, -7.639, -10.457], [-4.717, -7.632, -10.455], [-1.575, -2.546, -10.334], [-4.716, -1.902, -8.648], [-4.716, -0.014, -8.622], [-4.72, -5.079, -8.622], [-1.572, 0.006, -8.609], [-7.865, -5.099, -8.605], [-7.863, -6.99, -8.64], [-4.719, -6.978, -8.642], [-1.575, -1.879, -8.546], [-6.294, -9.608, -7.721], [-3.14, -9.608, -7.723], [-6.292, -4.516, -7.718], [-3.148, -4.517, -7.718], [-6.271, -2.547, -7.711], [-3.166, -2.547, -7.708], [-3.146, -7.649, -7.724], [-6.29, -7.65, -7.723], [-3.146, -5.089, -5.898], [-3.145, -6.984, -5.911], [-6.29, -5.088, -5.898], [-6.291, -6.984, -5.91], [-3.144, -10.188, -5.898], [-6.286, -1.886, -5.895], [-6.292, -10.188, -5.898], [-3.15, -1.885, -5.893], [-4.718, -7.645, -4.994], [-4.718, -9.611, -4.994], [-7.864, -7.645, -4.994], [-7.864, -9.611, -4.994], [-1.573, -2.548, -4.994], [-1.573, -4.514, -4.994], [-4.718, -2.548, -4.994], [-4.718, -4.514, -4.994], [-1.573, -5.086, -3.178], [-7.864, -6.978, -3.178], [-4.718, -5.086, -3.178], [-4.718, -6.978, -3.178], [-7.864, -10.184, -3.178], [-4.718, -1.881, -3.178], [-4.718, -10.184, -3.178], [-1.573, -1.881, -3.178], [-3.145, -7.645, -2.27], [-3.145, -9.611, -2.27], [-6.291, -7.645, -2.27], [-6.291, -9.611, -2.27], [-6.291, -2.548, -2.27], [-6.291, -4.514, -2.27], [-3.145, -2.548, -2.27], [-3.145, -4.514, -2.27], [-6.291, -5.086, -0.454], [-6.291, -6.978, -0.454], [-3.145, -5.086, -0.454], [-3.145, -6.978, -0.454], [-6.291, -10.184, -0.454], [-3.145, -1.881, -0.454], [-3.145, -10.184, -0.454], [-6.291, -1.881, -0.454], [-7.864, -7.645, 0.454], [-7.864, -9.611, 0.454], [-4.718, -7.645, 0.454], [-4.718, -9.611, 0.454], [-4.718, -2.548, 0.454], [-4.718, -4.514, 0.454], [-1.573, -2.548, 0.454], [-1.573, -4.514, 0.454], [-4.718, -5.086, 2.27], [-4.718, -6.978, 2.27], [-1.573, -5.086, 2.27], [-7.864, -6.978, 2.27], [-4.718, -10.184, 2.27], [-1.573, -1.881, 2.27], [-7.864, -10.184, 2.27], [-4.718, -1.881, 2.27], [-6.291, -7.645, 3.178], [-6.291, -9.611, 3.178], [-3.145, -7.645, 3.178], [-3.145, -9.611, 3.178], [-3.145, -2.548, 3.178], [-3.145, -4.514, 3.178], [-6.291, -2.548, 3.178], [-6.291, -4.514, 3.178], [-3.145, -5.086, 4.994], [-3.145, -6.978, 4.994], [-6.291, -5.086, 4.994], [-6.291, -6.978, 4.994], [-3.145, -10.184, 4.994], [-6.291, -1.881, 4.994], [-6.291, -10.184, 4.994], [-3.145, -1.881, 4.994], [-4.717, -7.644, 5.906], [-4.718, -9.606, 5.894], [-7.864, -7.643, 5.906], [-7.864, -9.606, 5.894], [-1.574, -2.548, 5.909], [-1.578, -4.508, 5.884], [-4.717, -2.548, 5.909], [-4.713, -4.508, 5.885], [-1.573, 0.009, 7.701], [-4.718, 0.01, 7.702], [-4.704, -5.082, 7.697], [-7.88, -5.081, 7.696], [-7.866, -6.982, 7.73], [-4.718, -6.982, 7.73], [-1.578, -1.883, 7.737], [-4.714, -1.882, 7.738], [-6.293, -4.499, 8.519], [-6.291, -9.608, 8.595], [-3.146, -9.596, 8.591], [-3.146, -4.521, 8.613], [-6.292, -7.652, 8.63], [-6.291, -2.55, 8.644], [-3.147, -2.573, 8.656], [-3.146, -7.632, 8.648], [-6.291, -5.075, 10.298], [-3.15, 0.015, 10.392], [-6.289, 0.026, 10.382], [-6.295, -6.982, 10.467], [-6.291, -1.854, 10.489], [-3.146, -6.981, 10.495], [-3.151, -5.067, 10.502], [-3.147, -1.874, 10.505], [-1.517, -4.503, 11.221], [-4.78, -4.511, 11.215], [-4.721, -9.607, 11.344], [-7.864, -9.609, 11.336], [-4.719, -2.614, 11.396], [-4.722, -7.642, 11.375], [-1.573, -2.617, 11.348], [-7.864, -7.638, 11.4], [-6.299, -9.862, 13.248], [-6.299, -4.766, 13.096], [-3.145, -9.903, 13.228], [-7.911, -7.23, 14.241], [-4.69, -7.243, 14.28], [-1.609, -2.28, 14.375], [-4.691, -2.281, 14.277], [-3.332, -4.76, 16.169], [-6.592, -1.311, 17.463], [-3.191, 2.205, 17.068], [-6.462, -4.641, 17.306], [-3.474, -0.924, 17.497], [-0.008, 2.014, 17.801], [-0.462, -3.241, 20.234], [-4.671, 0.558, 20.002], [-4.702, -5.918, 19.466], [-3.629, -2.817, 20.029], [-1.591, 1.067, 21.03], [-7.819, -6.302, 20.171]]}}], "notes_on_the_results": {"notes": ["the search could add or remove atoms at the chemical potentials given, as if from a reservoir, and the interface energy includes what that gained; had the two crystals been their only source, with pure elements left over or the alloy's proportions shifted, the same cells would give 1.08 J/m², or less if those elements reacted in turn"]}, "run_times": ["structure search with the learned potential PET-MAD, 2 runs (131 to 170 atoms): 584 to 755 s each on 16 vCPUs (AMD EPYC).", "r²SCAN relaxation in our DFT code (170 atoms): 608 s on 16 vCPUs (Intel Xeon).", "r²SCAN single point in our DFT code (170 atoms): 746 s on 16 vCPUs (Intel Xeon)."]}